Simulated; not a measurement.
{"material": "β-Al₀.₇₅In₀.₅Ga₀.₇₅O₃/β-Al₀.₇₅Ga₁.₂₅O₃ on β-Ga₂O₃(010)", "family": "junctions of β-Ga₂O₃'s alloys", "design": {"substrate": "beta-Ga2O3", "face": "010", "first": "beta-Al0.75In0.5Ga0.75O3", "second": "beta-Al0.75Ga1.25O3"}, "junction": "β-Al₀.₇₅In₀.₅Ga₀.₇₅O₃/β-Al₀.₇₅Ga₁.₂₅O₃ on β-Ga₂O₃(010)", "structure": "β-gallia", "substrate": "β-Ga₂O₃", "face": "(010)", "method": {"program": "dft", "version": "0.2.0 for most permittivities and relaxations of superlattices", "settings": "PAW at 520 eV. Each layer is relaxed in r²SCAN as a strained bulk crystal. Its band edges are those of a dielectric-dependent hybrid, which is PBE0 with its share of exact exchange set once to the inverse of the layer's electronic permittivity in r²SCAN. r²SCAN adds the shifts from a finer k-mesh and from spin–orbit coupling. The potentials at the atoms of an r²SCAN superlattice line up the two layers, whose middles are held while the interfaces relax, and the barriers are the mean of its two interfaces'."}, "check_against_measurements": {"summary": "The barrier for electrons was compared with 10 measured junctions of β-(Al,Ga)₂O₃ on β-Ga₂O₃ (Bhuiyan et al., 2020, 2021 and 2023; Wakabayashi et al., 2018), each a valence offset from photoemission plus measured gaps, with up to 52% Al, which was rounded to eighths. Its mean error was 0.07 eV in a value and 0.12 eV in a change between two junctions, but nine of the ten come from one laboratory and are uncertain by 0.15 to 0.2 eV, and four are on (100), which isn't offered here since its calculated value depends by up to 0.2 eV on where the alloy's cell is cut. The barrier for holes, on which the type of alignment rests, failed its check, and the face's effect, alloys with In or more Al, other substrates and the gaps are unchecked.", "properties": {"barrier for electrons": {"bar": "met", "least_change_taken_as_resolved": "0.2 eV"}}, "failed": {"barrier for holes": "an error in a change of 0.133 eV, against a bar of 0.06 and 0.125 for predicting no change"}}, "warnings": "An alloy is one small ordered cell, the interfaces are undoped, and the atoms don't vibrate. Whether a layer could be grown, or would relax its strain, separate or take another structure, is untested.", "definitions": "The barrier for electrons is the second layer's conduction edge less the first's, and that for holes is the first's valence edge less the second's. Of the four methods, the last is the result, and the only one that the check against measurements speaks of. The substrate only sets the lattice in the plane. Strain is positive under tension, against a lattice that in an alloy is interpolated linearly between calculated ones.", "barriers_from_the_first_layer_into_the_second_eV": {"r²SCAN": {"electrons": 0.719, "holes": -0.049}, "HSE06": {"electrons": 0.759, "holes": -0.009}, "dielectric-dependent hybrid": {"electrons": 0.791, "holes": 0.032}, "that hybrid with spin–orbit coupling": {"electrons": 0.791, "holes": 0.031}}, "calculated_alignment": "between straddling and staggered, as one barrier is under 0.1 eV", "layers": [{"material": "β-Al₀.₇₅In₀.₅Ga₀.₇₅O₃", "is_an_ordered_model_of_an_alloy": true, "strains_along_the_cell_vectors_in_the_plane_percent": [-0.58, -1.57], "principal_strains_in_the_plane_percent": [-2.19, -0.32], "strain_along_the_growth_percent": 1.06, "mean_bonds_A": {"In–O": 2.129, "Al–O": 1.969, "Al–O in tetrahedra": 1.795, "Ga–O in tetrahedra": 1.834}, "electronic_permittivity_r2scan": 3.53, "share_of_exact_exchange": 0.284, "orbitals_of_the_edges_r2scan": {"valence": {"O 2p": 0.988, "Ga 3d": 0.006}, "conduction": {"O 2s": 0.274, "O 2p": 0.111, "In 5s": 0.217, "In 5p": 0.017, "Al 3s": 0.091, "Al 3p": 0.006, "Ga 4s": 0.274, "Ga 4p": 0.01}}, "gap_eV": {"r²SCAN": 2.834, "HSE06": 3.902, "dielectric-dependent hybrid": 4.958, "that hybrid with spin–orbit coupling": 4.96}, "structure_before_relaxing_A": {"symbols": ["O", "O", "O", "O", "O", "O", "O", "O", "O", "O", "O", "O", "In", "In", "Al", "Al", "Al", "Ga", "Ga", "Ga"], "cell": [[5.809, 0.0, 0.0], [-2.925066, 11.899769, 0.0], [0.0, 0.0, 3.107559]], "positions": [[0.156354, 1.963462, 0.0], [2.764431, 2.05866, 0.0], [0.04208, 5.902285, 0.0], [2.841854, 5.997484, 0.0], [0.119503, 9.841109, 0.0], [2.72758, 9.936307, 0.0], [4.304387, 0.047599, 1.553779], [1.582036, 3.891225, 1.553779], [4.190113, 3.986423, 1.553779], [-1.306179, 7.913346, 1.553779], [1.301898, 8.008545, 1.553779], [-1.420453, 11.85217, 1.553779], [2.990452, 4.045922, 0.0], [-0.106518, 7.853848, 0.0], [1.356015, 1.903963, 1.553779], [1.527919, 9.995806, 1.553779], [4.354899, 1.070979, 0.0], [-1.470965, 10.82879, 0.0], [-0.008432, 4.878905, 1.553779], [2.892366, 7.020864, 1.553779]]}, "structure_after_relaxing_A": {"symbols": ["O", "O", "O", "O", "O", "O", "O", "O", "O", "O", "O", "O", "In", "In", "Al", "Al", "Al", "Ga", "Ga", "Ga"], "cell": [[5.809, 0.0, 0.0], [-2.925066, 11.899769, 0.0], [0.0, 0.0, 3.116755]], "positions": [[0.145768, 1.763473, 0.0], [2.730091, 1.828496, 0.0], [0.08086, 5.777494, -0.0], [2.831987, 6.11677, 0.0], [0.20731, 10.056605, -0.0], [2.676841, 10.110533, 0.0], [4.335974, 0.114774, 1.558378], [1.464657, 3.661762, 1.558378], [4.296763, 3.858793, 1.558378], [-1.407776, 8.064167, 1.558378], [1.417323, 8.223108, 1.558378], [-1.449394, 11.843774, 1.558378], [2.943137, 3.968945, 0.0], [-0.047449, 7.909539, -0.0], [1.278497, 1.741991, 1.558378], [1.56791, 10.180794, 1.558378], [4.339036, 0.994394, 0.0], [-1.466101, 10.881719, -0.0], [0.01287, 4.787979, 1.558378], [2.881037, 7.112582, 1.558378]]}}, {"material": "β-Al₀.₇₅Ga₁.₂₅O₃", "is_an_ordered_model_of_an_alloy": true, "strains_along_the_cell_vectors_in_the_plane_percent": [1.24, 1.39], "principal_strains_in_the_plane_percent": [1.22, 1.45], "strain_along_the_growth_percent": -1.25, "mean_bonds_A": {"Al–O": 1.943, "Ga–O": 1.996, "Ga–O in tetrahedra": 1.851}, "electronic_permittivity_r2scan": 3.47, "share_of_exact_exchange": 0.288, "orbitals_of_the_edges_r2scan": {"valence": {"O 2p": 0.985, "Ga 4p": 0.005}, "conduction": {"O 2s": 0.302, "O 2p": 0.054, "Al 3s": 0.13, "Ga 4s": 0.495, "Ga 4p": 0.018}}, "gap_eV": {"r²SCAN": 3.505, "HSE06": 4.651, "dielectric-dependent hybrid": 5.781, "that hybrid with spin–orbit coupling": 5.781}, "structure_before_relaxing_A": {"symbols": ["O", "O", "O", "O", "O", "O", "O", "O", "O", "O", "O", "O", "Al", "Al", "Al", "Ga", "Ga", "Ga", "Ga", "Ga"], "cell": [[5.809, 0.0, 0.0], [-2.925066, 11.899769, 0.0], [0.0, 0.0, 2.967325]], "positions": [[0.156354, 1.963462, 0.0], [2.764431, 2.05866, 0.0], [0.04208, 5.902285, 0.0], [2.841854, 5.997484, 0.0], [0.119503, 9.841109, 0.0], [2.72758, 9.936307, 0.0], [4.304387, 0.047599, 1.483662], [1.582036, 3.891225, 1.483662], [4.190113, 3.986423, 1.483662], [-1.306179, 7.913346, 1.483662], [1.301898, 8.008545, 1.483662], [-1.420453, 11.85217, 1.483662], [2.990452, 4.045922, 0.0], [-0.106518, 7.853848, 0.0], [1.356015, 1.903963, 1.483662], [1.527919, 9.995806, 1.483662], [4.354899, 1.070979, 0.0], [-1.470965, 10.82879, 0.0], [-0.008432, 4.878905, 1.483662], [2.892366, 7.020864, 1.483662]]}, "structure_after_relaxing_A": {"symbols": ["O", "O", "O", "O", "O", "O", "O", "O", "O", "O", "O", "O", "Al", "Al", "Al", "Ga", "Ga", "Ga", "Ga", "Ga"], "cell": [[5.809, 0.0, 0.0], [-2.925066, 11.899769, 0.0], [0.0, 0.0, 2.95376]], "positions": [[0.21836, 1.962715, 0.0], [2.754704, 2.111545, -0.0], [0.033759, 5.935364, -0.0], [2.833933, 5.91884, 0.0], [0.085036, 9.783703, 0.0], [2.744145, 9.946777, -0.0], [4.305986, 0.058262, 1.47688], [1.589529, 3.864084, 1.47688], [4.138182, 4.002829, 1.47688], [-1.268801, 7.844284, 1.47688], [1.271935, 7.977441, 1.47688], [-1.406892, 11.941722, 1.47688], [2.953981, 4.054633, -0.0], [-0.094406, 7.811038, 0.0], [1.396392, 1.922382, 1.47688], [1.501408, 10.006443, 1.47688], [4.375224, 1.144055, -0.0], [-1.46109, 10.853336, -0.0], [-0.026263, 4.848927, 1.47688], [2.89422, 7.009311, 1.47688]]}}], "superlattice": {"thicknesses_A": {"β-Al₀.₇₅Ga₁.₂₅O₃": 10.3, "β-Al₀.₇₅In₀.₅Ga₀.₇₅O₃": 10.9}, "atoms_held": [2, 5, 9, 12, 16, 19, 22, 25, 29, 32, 36, 39, 44, 47, 50, 53, 58, 61, 64, 67, 71, 74, 78, 81, 85, 88, 93, 96, 100, 103, 107, 110, 113, 116, 121, 124, 127, 130, 135, 138], "structure_before_relaxing_A": {"symbols": ["O", "O", "O", "O", "O", "O", "O", "O", "O", "O", "O", "O", "O", "O", "O", "O", "O", "O", "O", "O", "O", "O", "O", "O", "O", "O", "O", "O", "O", "O", "O", "O", "O", "O", "O", "O", "O", "O", "O", "O", "O", "O", "Al", "Al", "Al", "Al", "Al", "Al", "Al", "Al", "Al", "Al", "Ga", "Ga", "Ga", "Ga", "Ga", "Ga", "Ga", "Ga", "Ga", "Ga", "Ga", "Ga", "Ga", "Ga", "Ga", "Ga", "Ga", "Ga", "O", "O", "O", "O", "O", "O", "O", "O", "O", "O", "O", "O", "O", "O", "O", "O", "O", "O", "O", "O", "O", "O", "O", "O", "O", "O", "O", "O", "O", "O", "O", "O", "O", "O", "O", "O", "O", "O", "O", "O", "O", "O", "In", "In", "In", "In", "In", "In", "In", "Al", "Al", "Al", "Al", "Al", "Al", "Al", "Al", "Al", "Al", "Ga", "Ga", "Ga", "Ga", "Ga", "Ga", "Ga", "Ga", "Ga", "Ga", "Ga"], "cell": [[5.809, 0.0, 0.0], [-2.925066, 11.899769, 0.0], [0.0, 0.0, 21.246802]], "positions": [[0.21836, 1.962715, 0.0], [0.21836, 1.962715, 2.95376], [0.21836, 1.962715, 5.90752], [0.21836, 1.962715, 8.86128], [2.754704, 2.111545, 2.95376], [2.754704, 2.111545, 5.90752], [2.754704, 2.111545, 8.86128], [0.033759, 5.935364, 0.0], [0.033759, 5.935364, 2.95376], [0.033759, 5.935364, 5.90752], [0.033759, 5.935364, 8.86128], [2.833933, 5.91884, 2.95376], [2.833933, 5.91884, 5.90752], [2.833933, 5.91884, 8.86128], [0.085036, 9.783703, 0.0], [0.085036, 9.783703, 2.95376], [0.085036, 9.783703, 5.90752], [0.085036, 9.783703, 8.86128], [2.744145, 9.946777, 2.95376], [2.744145, 9.946777, 5.90752], [2.744145, 9.946777, 8.86128], [4.305986, 0.058262, 1.47688], [4.305986, 0.058262, 4.43064], [4.305986, 0.058262, 7.3844], [1.589529, 3.864084, 1.47688], [1.589529, 3.864084, 4.43064], [1.589529, 3.864084, 7.3844], [1.589529, 3.864084, 10.33816], [4.138182, 4.002829, 1.47688], [4.138182, 4.002829, 4.43064], [4.138182, 4.002829, 7.3844], [-1.268801, 7.844284, 1.47688], [-1.268801, 7.844284, 4.43064], [-1.268801, 7.844284, 7.3844], [-1.268801, 7.844284, 10.33816], [1.271935, 7.977441, 1.47688], [1.271935, 7.977441, 4.43064], [1.271935, 7.977441, 7.3844], [1.518174, 0.041953, 1.47688], [1.518174, 0.041953, 4.43064], [1.518174, 0.041953, 7.3844], [1.518174, 0.041953, 10.33816], [2.953981, 4.054633, 0.0], [2.953981, 4.054633, 2.95376], [2.953981, 4.054633, 5.90752], [2.953981, 4.054633, 8.86128], [-0.094406, 7.811038, 2.95376], [-0.094406, 7.811038, 5.90752], [-0.094406, 7.811038, 8.86128], [1.396392, 1.922382, 1.47688], [1.396392, 1.922382, 4.43064], [1.396392, 1.922382, 7.3844], [1.501408, 10.006443, 1.47688], [1.501408, 10.006443, 4.43064], [1.501408, 10.006443, 7.3844], [1.501408, 10.006443, 10.33816], [4.375224, 1.144055, 0.0], [4.375224, 1.144055, 2.95376], [4.375224, 1.144055, 5.90752], [4.375224, 1.144055, 8.86128], [-1.46109, 10.853336, 2.95376], [-1.46109, 10.853336, 5.90752], [-1.46109, 10.853336, 8.86128], [-0.026263, 4.848927, 1.47688], [-0.026263, 4.848927, 4.43064], [-0.026263, 4.848927, 7.3844], [2.89422, 7.009311, 1.47688], [2.89422, 7.009311, 4.43064], [2.89422, 7.009311, 7.3844], [2.89422, 7.009311, 10.33816], [0.145768, 1.763473, 11.896537], [0.145768, 1.763473, 15.013292], [0.145768, 1.763473, 18.130047], [2.730091, 1.828496, 11.896537], [2.730091, 1.828496, 15.013292], [2.730091, 1.828496, 18.130047], [2.730091, 1.828496, -0.0], [0.08086, 5.777494, 11.896537], [0.08086, 5.777494, 15.013292], [0.08086, 5.777494, 18.130047], [2.831987, 6.11677, 11.896537], [2.831987, 6.11677, 15.013292], [2.831987, 6.11677, 18.130047], [2.831987, 6.11677, -0.0], [0.20731, 10.056605, 11.896537], [0.20731, 10.056605, 15.013292], [0.20731, 10.056605, 18.130047], [2.676841, 10.110533, 11.896537], [2.676841, 10.110533, 15.013292], [2.676841, 10.110533, 18.130047], [2.676841, 10.110533, -0.0], [4.335974, 0.114774, 10.33816], [4.335974, 0.114774, 13.454915], [4.335974, 0.114774, 16.57167], [4.335974, 0.114774, 19.688425], [1.464657, 3.661762, 13.454915], [1.464657, 3.661762, 16.57167], [1.464657, 3.661762, 19.688425], [4.296763, 3.858793, 10.33816], [4.296763, 3.858793, 13.454915], [4.296763, 3.858793, 16.57167], [4.296763, 3.858793, 19.688425], [-1.407776, 8.064167, 13.454915], [-1.407776, 8.064167, 16.57167], [-1.407776, 8.064167, 19.688425], [1.417323, 8.223108, 10.33816], [1.417323, 8.223108, 13.454915], [1.417323, 8.223108, 16.57167], [1.417323, 8.223108, 19.688425], [-1.449394, 11.843774, 13.454915], [-1.449394, 11.843774, 16.57167], [-1.449394, 11.843774, 19.688425], [2.943137, 3.968945, 11.896537], [2.943137, 3.968945, 15.013292], [2.943137, 3.968945, 18.130047], [-0.047449, 7.909539, 11.896537], [-0.047449, 7.909539, 15.013292], [-0.047449, 7.909539, 18.130047], [-0.047449, 7.909539, -0.0], [1.278497, 1.741991, 10.33816], [1.278497, 1.741991, 13.454915], [1.278497, 1.741991, 16.57167], [1.278497, 1.741991, 19.688425], [1.56791, 10.180794, 13.454915], [1.56791, 10.180794, 16.57167], [1.56791, 10.180794, 19.688425], [4.339036, 0.994394, 11.896537], [4.339036, 0.994394, 15.013292], [4.339036, 0.994394, 18.130047], [-1.466101, 10.881719, 11.896537], [-1.466101, 10.881719, 15.013292], [-1.466101, 10.881719, 18.130047], [-1.466101, 10.881719, -0.0], [0.01287, 4.787979, 10.33816], [0.01287, 4.787979, 13.454915], [0.01287, 4.787979, 16.57167], [0.01287, 4.787979, 19.688425], [2.881037, 7.112582, 13.454915], [2.881037, 7.112582, 16.57167], [2.881037, 7.112582, 19.688425]]}, "structure_after_relaxing_A": {"symbols": ["O", "O", "O", "O", "O", "O", "O", "O", "O", "O", "O", "O", "O", "O", "O", "O", "O", "O", "O", "O", "O", "O", "O", "O", "O", "O", "O", "O", "O", "O", "O", "O", "O", "O", "O", "O", "O", "O", "O", "O", "O", "O", "Al", "Al", "Al", "Al", "Al", "Al", "Al", "Al", "Al", "Al", "Ga", "Ga", "Ga", "Ga", "Ga", "Ga", "Ga", "Ga", "Ga", "Ga", "Ga", "Ga", "Ga", "Ga", "Ga", "Ga", "Ga", "Ga", "O", "O", "O", "O", "O", "O", "O", "O", "O", "O", "O", "O", "O", "O", "O", "O", "O", "O", "O", "O", "O", "O", "O", "O", "O", "O", "O", "O", "O", "O", "O", "O", "O", "O", "O", "O", "O", "O", "O", "O", "O", "O", "In", "In", "In", "In", "In", "In", "In", "Al", "Al", "Al", "Al", "Al", "Al", "Al", "Al", "Al", "Al", "Ga", "Ga", "Ga", "Ga", "Ga", "Ga", "Ga", "Ga", "Ga", "Ga", "Ga"], "cell": [[5.809, 0.0, 0.0], [-2.925066, 11.899769, 0.0], [0.0, 0.0, 21.246802]], "positions": [[0.222149, 1.887946, -0.068358], [0.221771, 1.96163, 2.934365], [0.21836, 1.962715, 5.90752], [0.231045, 1.897758, 8.885706], [2.752994, 2.097129, 2.958995], [2.754704, 2.111545, 5.90752], [2.75457, 2.07517, 8.845455], [0.051057, 5.773126, -0.054292], [0.030946, 5.919976, 2.929613], [0.033759, 5.935364, 5.90752], [0.054535, 5.964378, 8.871215], [2.802791, 5.876537, 2.974673], [2.833933, 5.91884, 5.90752], [2.818876, 5.890405, 8.874389], [0.176182, 10.002232, -0.116307], [0.096036, 9.798785, 2.943199], [0.085036, 9.783703, 5.90752], [0.09988, 9.817741, 8.859368], [2.739401, 10.001773, 2.943522], [2.744145, 9.946777, 5.90752], [2.729584, 10.004452, 8.893465], [4.319246, 0.09065, 1.435245], [4.305986, 0.058262, 4.43064], [4.308181, 0.071675, 7.40074], [1.584822, 3.823308, 1.456862], [1.589529, 3.864084, 4.43064], [1.584091, 3.856804, 7.381903], [1.540319, 3.774835, 10.256226], [4.109075, 3.985771, 1.497106], [4.138182, 4.002829, 4.43064], [4.143998, 4.009046, 7.3507], [-1.382892, 7.879929, 1.660381], [-1.268801, 7.844284, 4.43064], [-1.274383, 7.844004, 7.355905], [-1.33746, 7.925774, 10.161936], [1.338328, 8.024894, 1.591717], [1.271935, 7.977441, 4.43064], [1.277723, 7.982964, 7.371092], [1.516102, 0.027953, 1.455195], [1.518174, 0.041953, 4.43064], [1.520832, 0.027451, 7.387325], [1.505158, -0.009165, 10.383085], [2.93375, 3.983447, 0.031891], [2.945768, 4.021447, 2.975902], [2.953981, 4.054633, 5.90752], [2.948028, 4.00483, 8.794784], [-0.086309, 7.825902, 3.004122], [-0.094406, 7.811038, 5.90752], [-0.075001, 7.859763, 8.794479], [1.390391, 1.881685, 1.436712], [1.396392, 1.922382, 4.43064], [1.39414, 1.893044, 7.397788], [1.558865, 10.071792, 1.429856], [1.501408, 10.006443, 4.43064], [1.506523, 10.037511, 7.397215], [1.550192, 10.09435, 10.415565], [4.36329, 1.106436, -0.103127], [4.37917, 1.137278, 2.938004], [4.375224, 1.144055, 5.90752], [4.372286, 1.127927, 8.911544], [-1.444892, 10.857817, 2.946764], [-1.46109, 10.853336, 5.90752], [-1.452851, 10.852701, 8.876793], [-0.04023, 4.778572, 1.483381], [-0.026263, 4.848927, 4.43064], [-0.025197, 4.859541, 7.390763], [2.863412, 6.943895, 1.495275], [2.89422, 7.009311, 4.43064], [2.893956, 6.996608, 7.391085], [2.884914, 7.049712, 10.301724], [0.159559, 1.831081, 11.920026], [0.145768, 1.763473, 15.013292], [0.144502, 1.828593, 18.125294], [2.747401, 1.88602, 11.882175], [2.730091, 1.828496, 15.013292], [2.739758, 1.859831, 18.137835], [2.746462, 2.055089, -0.019715], [0.042503, 5.72561, 11.908899], [0.08086, 5.777494, 15.013292], [0.002625, 5.714526, 18.156902], [2.844774, 6.152028, 11.916509], [2.831987, 6.11677, 15.013292], [2.775969, 6.097536, 18.095737], [2.82131, 5.914712, -0.058001], [0.181618, 10.002519, 11.956251], [0.20731, 10.056605, 15.013292], [0.204031, 10.025951, 18.120756], [2.722196, 10.036118, 11.980569], [2.676841, 10.110533, 15.013292], [2.689393, 10.099499, 18.103582], [2.727656, 10.045054, -0.130899], [4.328586, 0.112289, 10.448936], [4.338774, 0.109373, 13.462205], [4.335974, 0.114774, 16.57167], [4.34077, 0.086898, 19.602375], [1.491168, 3.675407, 13.446505], [1.464657, 3.661762, 16.57167], [1.539295, 3.735639, 19.778794], [4.220141, 3.940465, 10.152208], [4.294315, 3.828383, 13.439834], [4.296763, 3.858793, 16.57167], [4.170804, 3.897522, 19.888585], [-1.398222, 8.056845, 13.443688], [-1.407776, 8.064167, 16.57167], [-1.456221, 7.988309, 19.677943], [1.328672, 8.059182, 10.228322], [1.390181, 8.205258, 13.443917], [1.417323, 8.223108, 16.57167], [1.39937, 8.162415, 19.684961], [-1.439461, 11.873896, 13.465731], [-1.449394, 11.843774, 16.57167], [-1.422094, 11.911755, 19.650709], [2.983104, 4.036725, 11.841203], [2.943137, 3.968945, 15.013292], [2.970261, 3.995405, 18.172911], [-0.09014, 7.845406, 11.841449], [-0.047449, 7.909539, 15.013292], [-0.061374, 7.855872, 18.141403], [-0.11737, 7.859679, 0.009889], [1.354956, 1.833397, 10.408252], [1.293409, 1.777644, 13.48011], [1.278497, 1.741991, 16.57167], [1.341478, 1.826493, 19.644531], [1.549353, 10.152095, 13.481506], [1.56791, 10.180794, 16.57167], [1.554993, 10.130339, 19.62408], [4.356343, 1.048112, 11.953768], [4.339036, 0.994394, 15.013292], [4.351448, 1.02255, 18.098307], [-1.459799, 10.894829, 11.926819], [-1.466101, 10.881719, 15.013292], [-1.456946, 10.875254, 18.128074], [-1.459809, 10.912244, -0.071585], [3.2e-05, 4.813504, 10.301924], [0.013872, 4.764627, 13.468736], [0.01287, 4.787979, 16.57167], [-0.028634, 4.711573, 19.720152], [2.874186, 7.132879, 13.470061], [2.881037, 7.112582, 16.57167], [2.840712, 7.012065, 19.698429]]}}, "run_times": ["r²SCAN relaxation of a strained layer in the DFT code (20 atoms): 46 s on 16 vCPUs (AMD EPYC).", "r²SCAN bands and permittivity of a strained layer in the DFT code (20 atoms): 107 s on 16 vCPUs (AMD EPYC).", "r²SCAN, HSE06, dielectric-dependent hybrid and spin–orbit levels of a strained layer in the DFT code (20 atoms): 70 s on 16 vCPUs (AMD EPYC).", "r²SCAN relaxation of a strained layer in the DFT code (20 atoms): 41 s on 16 vCPUs (AMD EPYC).", "r²SCAN bands and permittivity of a strained layer in the DFT code (20 atoms): 255 s on 16 vCPUs (AMD EPYC).", "r²SCAN, HSE06, dielectric-dependent hybrid and spin–orbit levels of a strained layer in the DFT code (20 atoms): 111 s on 16 vCPUs (Intel Xeon).", "r²SCAN relaxation of the superlattice (140 atoms): 102 s on 16 vCPUs (AMD EPYC)."]}